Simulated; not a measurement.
{"material": "amorphous Hf₈₈Si₁₂ oxynitride with 50% N", "nominal_atomic_percent": {"Hf": 33.85, "N": 30.77, "O": 30.77, "Si": 4.62}, "how_its_cells_were_made": "The learned potential PET-MAD-S 1.6 cooled 6 melts of about 102 atoms (starting temperature 4300 to 4500 K) at 95 to 99 K/ps, with its pressure corrected to DFT's, to 45% of their starting temperature, and then to 300 K in a few ps. VASP, in r²SCAN+rVV10 without spin, then relaxed each glass's atoms and volume at 0 K. Springs kept the hot anions from pairing. So fast a quench leaves more disorder than a real glass has, and the composition may really crystallise or unmix.", "cells": 6, "density": {"method": "The volume that VASP's r²SCAN+rVV10 gave after the learned potential's quench.", "known_error": "It was 4% from the measured density (root mean square) in 45 oxide glasses and dense films.", "g_per_cm3": 9.51}, "thermal_conductivity": {"method": "Calculated by the harmonic theory of Allen and Feldman, in r²SCAN+rVV10 without spin, by our plane-wave PAW DFT code. That relaxed each cell's atoms again at its volume, to 0.003 eV/Å, and found its force constants by perturbation theory, at 500 eV and Γ. They were interpolated to 4×4×4 wavevectors, with the long-ranged forces of the Born charges. A mode's diffusivity sums its couplings to the others by the heat flux, and we gave that sum's delta function a Gaussian's standard deviation of 1.1 to 1.2 meV, which is four spacings of the lower half of the modes. The modes have Bose–Einstein statistics, and the structure is frozen at every temperature. Anharmonicity, the long free paths of sound waves, any electrons' heat and a film's interfaces are left out.", "known_error": "It usually reads low, and it failed its check on films. For about 55 bulk oxide glasses at room temperature, it gave a median 0.8 of the measured value, and 0.65 to 1.1 for eight in ten. About a quarter of those were measured as diffusivities, which we multiplied by our own heat capacities. For 19 oxide and nitride films the median was 0.8 too, but that range was 0.5 to 1.6, and it predicted the changes between one laboratory's films no better than assuming none. In–Zn and In–Ga–Zn oxides read 0.45 to 0.75, and no oxide of Hf or Zr could be checked. Other temperatures are nearly unchecked, and the cold values can be much lower still, as Si₃N₄'s was at 100 K.", "numerical_tests": "In tests on three to fourteen oxide cells each, other k-points, a higher cutoff or HSE06 moved the value at 300 K by under 2%. Twice the atoms moved Al₂O₃'s by 2%, and SiO₂'s by −1 ± 8%. VASP's force constants, with our own sum, agreed within 3% in two cells.", "at_300_k_w_per_m_k": 0.781, "its_standard_error_over_the_cells": 0.01, "by_cell_at_300_k_w_per_m_k": {"1": 0.785, "2": 0.788, "3": 0.746, "4": 0.767, "5": 0.782, "6": 0.821}, "thermal_diffusivity_at_300_k_mm2_per_s": 0.319, "by_temperature_w_per_m_k": {"100 K": 0.386, "150 K": 0.525, "200 K": 0.636, "250 K": 0.72, "300 K": 0.781, "400 K": 0.861, "500 K": 0.906, "600 K": 0.933}}, "minimum_thermal_conductivity": {"method": "Cahill and Pohl's formula, for comparison, with the speeds of sound from Voigt's averages of VASP's r²SCAN+rVV10 elastic constants. For those a learned potential proposed how the ions follow a strain.", "known_error": "For about 75 oxides and nitrides, the value at 300 K was a median 1.0 times the measured one, and 0.7 to 1.6 for eight in ten. Such cells' Young's moduli average about a fifth under the measured ones, so the speeds are probably a tenth low.", "longitudinal_and_transverse_speeds_km_per_s": [4.92, 2.62], "at_300_k_w_per_m_k": 0.95, "at_high_temperature_w_per_m_k": 1.1}, "thermodynamics": {"method": "Our harmonic sums over the same r²SCAN+rVV10 modes of our DFT code, at constant volume.", "known_error": "They weren't checked against measurements. They leave out anharmonicity, expansion, the glass transition and the configurational entropy.", "heat_capacity_j_per_g_k": {"100 K": 0.111, "150 K": 0.161, "200 K": 0.202, "250 K": 0.233, "300 K": 0.258, "400 K": 0.29, "500 K": 0.308, "600 K": 0.32}, "vibrational_entropy_at_300_k_j_per_k_and_mole_of_atoms": 19.8, "zero_point_energy_mev_per_atom": 72.3}, "vibrations": {"method": "Our sums over the same harmonic r²SCAN+rVV10 modes and Allen–Feldman diffusivities of our DFT code, with the cells pooled. A participation ratio is 1 where all atoms share a mode's energy equally.", "known_error": "They weren't checked against measurements. In four cells of various glasses, VASP's wavenumbers agreed within about 5 cm⁻¹ (root mean square). So small a cell describes the lowest band poorly, and overstates a localised mode's participation ratio.", "columns": ["per cent of the modes", "their mean diffusivity in mm²/s", "per cent of the conductivity at 300 K", "their mean participation ratio at Γ", "per cent of the infrared intensity at Γ, by the Born charges of every cell"], "by_wavenumber_per_cm": {"0 to 100": [10.5, 0.499, 22.1, 0.22, 0.9], "100 to 200": [19.7, 0.339, 27.5, 0.26, 4.0], "200 to 300": [12.4, 0.217, 10.2, 0.28, 16.4], "300 to 400": [11.8, 0.283, 11.3, 0.3, 22.0], "400 to 500": [12.7, 0.323, 12.1, 0.3, 20.5], "500 to 600": [12.0, 0.3, 8.9, 0.29, 15.2], "600 to 700": [7.9, 0.295, 4.7, 0.26, 6.9], "700 to 800": [6.4, 0.225, 2.4, 0.19, 5.3], "800 to 900": [4.1, 0.124, 0.6, 0.09, 4.9], "900 to 1000": [1.8, 0.061, 0.1, 0.05, 2.8], "1000 to 1100": [0.3, 0.04, 0.0, 0.03, 0.6], "1100 to 1200": [0.2, 0.019, 0.0, 0.02, 0.5]}}, "dielectric_response": {"method": "Perturbation theory in r²SCAN+rVV10 by our DFT code, on a shifted 2×2×2 mesh, with the ions' part from the harmonic modes at Γ. One soft mode can dominate that part in a cell, so these are medians over every cell.", "known_error": "These weren't themselves checked against measurements. In 356 oxide cells both constants were a median 2% above those of a method in VASP, whose static constant erred by about 25% against measured oxides. That one was 1.6 to 1.8 times too high for five of nine films with much La or Zr, and only 0.4 to 0.6 of the four highest measured constants, those of Nb₂O₅, SrTa₂O₆, LaLuO₃ and a bismuth borate.", "electronic_dielectric_constant": 5.8, "static_dielectric_constant": 24.4, "mean_born_charges_e": {"Hf": 4.91, "N": -3.23, "O": -2.67, "Si": 3.43}}, "run_times": ["r²SCAN+rVV10 relaxation, perturbation theory with a field and Allen–Feldman sums in our DFT code, 6 runs (96 to 104 atoms): 722 to 1,151 s each on 16 vCPUs (AMD EPYC, Intel Xeon)."]}